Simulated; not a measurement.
{"formula": "Zn4O(AsO4)2", "space_group": "P2_1/c", "property": "point defect", "of": {"defect": "interstitial H"}, "method": {"name": "HSE06 supercell at one k-point, with the atoms held where r²SCAN left them after a search in PBEsol, and corrected for its size", "program": "VASP 6.6.1, with our DFT code for the band gap and the permittivities, and pydefect 0.10.1 for the correction", "known_error": "Hydrogen's levels were 0.09 eV from measured ones on average in eight semiconductors, though in wide gaps it came out deep where a shallow state is also seen."}, "notes": ["Charges from +1 to −1 were calculated, in a supercell of 120 atoms whose images lie 10.4 Å apart. There, at one mean-value k-point, away from Γ, VASP relaxed twelve defect structures with PBEsol, and then, with r²SCAN, the best at each charge that the defect held. A relaxation stops, often at its first step in the second functional, once it is predicted to gain under 4 meV more in the first or 8 meV in the second, and that gain is counted. One that runs out of steps may have up to 50 meV left. The size correction (after Kumagai and Oba) uses a static permittivity of 8.8 to 14.5 by axis.", "Only its likeliest places were calculated, so a lower one may have been missed. Only the nearest neighbours are listed, so longer bonds may be left out.", "The remaining notes are on the crystal's structure and ground state.", "The gap of an oxide of Zn, Cd, In or tetravalent Sn in r²SCAN is often half the real one."], "caution": "Some of these results are doubtful; see the notes after them.", "values": {"host_band_gap_eV": 3.8, "stable_charges": [1, 0], "transition_levels": [{"charges": "+1/0", "above_valence_band_eV": 3.77, "below_conduction_band_eV": 0.04, "kind": "shallow donor"}]}, "structure": {"cell": {"a": 9.798, "b": 8.184, "c": 10.41, "beta": 120.9}, "sites": [["Zn", "4e", 0.0162, 0.1927, 0.0059], ["Zn", "4e", 0.295, 0.7428, 0.9578], ["Zn", "4e", 0.3457, 0.1816, 0.5226], ["Zn", "4e", 0.3986, 0.0207, 0.8453], ["As", "4e", 0.0013, 0.5166, 0.2146], ["As", "4e", 0.3431, 0.5048, 0.7348], ["O", "4e", 0.022, 0.0001, 0.1363], ["O", "4e", 0.055, 0.6572, 0.8867], ["O", "4e", 0.1053, 0.1709, 0.4043], ["O", "4e", 0.1931, 0.5725, 0.2838], ["O", "4e", 0.2604, 0.6631, 0.6154], ["O", "4e", 0.278, 0.1799, 0.1547], ["O", "4e", 0.3246, 0.5244, 0.8869], ["O", "4e", 0.4545, 0.0147, 0.6927], ["O", "4e", 0.4947, 0.1742, 0.0087]], "relaxed_in": "r²SCAN", "starting_structure": "a measured one from the Crystallography Open Database"}, "ground_state": {"method": "r²SCAN", "program": "our DFT code", "energy_above_hull_meV_per_atom": 0, "magnetic_order": "none"}, "notes_on_the_results": {"notes": ["VASP then ran HSE06 on three of the defect's structures and on the perfect cell, with the atoms held. Those are the states that were stable in r²SCAN or might become so, and the hybrid hasn't tested any other charge. The valence-band top is the perfect cell's highest level, moved by r²SCAN's step from its k-point to the true top, and the gap of 3.8 eV is HSE06's by our DFT code.", "As the Fermi level rises through the gap, the defect's charge goes from +1 to 0. (+1/0) is shallow: no deeper state of its electron was found, and a hydrogen-like model with a calculated band mass of 0.31 free-electron masses binds it by roughly 0.035 eV. No negative state was found to be stable in the gap (though the crossing (+1/−1) lies only 0.23 eV inside the conduction band).", "Counting from the valence-band top, the study from r²SCAN's energies, in the same gap, has (+1/0) shallow, about 0.035 eV from the conduction-band bottom by a hydrogen-like model.", "At a charge of +1, it has 1 O at 1.00 Å, and one Zn atom has moved 0.8 Å away from it.", "In HSE06 some of the charge is in a band at a charge of 0, so that state is left out.", "These further numbers aren't settled. A state at a charge of 0 isn't counted, since some of the charge is in a band. If it is counted, then by HSE06's own states, at +1, 0 and −1, (+1/0) lies 0.33 eV inside the conduction band. The energy of so spread an electron depends on the cell. At its one k-point, the perfect crystal's lowest empty level lies 0.53 eV above the conduction-band bottom, and the electron gains up to 0.09 eV by exchange with itself.", "A shallow level's depth isn't the hybrid's own, since the model takes its mass and permittivity from the study in r²SCAN. HSE06 often makes so wide a gap too narrow, by a few tenths of an eV or, in the widest, by over 2 eV, so levels may lie further from one edge or both than is given, and one just inside the true gap may be missed.", "Another form of this crystal is 1 meV per atom lower, so this one may be unstable to a distortion that this supercell can't hold."]}, "run_times": {"this_property": ["Our DFT code, r²SCAN single point (60 atoms, 16 k-points): 12 s on 16 vCPUs (AMD EPYC).", "Our DFT code, HSE06 single point with band energies (60 atoms, 20 k-points, bands at 1 k-point): 49 min on 32 vCPUs (AMD EPYC).", "Our DFT code, r²SCAN single point with band energies (60 atoms, 36 k-points, bands at 4 k-points): 19 s on 16 vCPUs (AMD EPYC).", "Our DFT code, r²SCAN DFPT Γ-point phonons, permittivity and Born charges with their ground state (60 atoms, 24 k-points, further k-points of its own for the field's response): 12 min on 16 vCPUs (AMD EPYC).", "pydefect, finite-size charge corrections, 17 runs: 2 to 4 s each on 4 vCPUs (AMD EPYC), summing to 43 s.", "Its runs, timed or not, include those on the perfect crystal, and the semilocal search for the defect's structures."]}}